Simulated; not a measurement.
{"formula": "MnFeRuGe", "space_group": "F-43m", "property": "magnetic ground state among collinear orders", "method": {"name": "r²SCAN", "program": "dft", "known_error": "On metals of V to Ni other than oxides and halides in our tests, it told rightly whether a magnet has a net moment or is an antiferromagnet in 82 of 96, made strong magnets' net moments 14% too large on average, and gave moments to 13 of 22 that have no magnetic order. Its competing phases and elements may have used any of our builds. Put on one zero, their energies agreed within 0.13 meV per atom in nine of ten, but about one magnetic run in fifty ended in another state."}, "notes": ["The moments are spins alone, and a site's is that within a sphere whose radius is about 0.4 of its atom's shortest bond.", "r²SCAN puts the magnetic metals Cr, Fe and Co too low in energy beside many of their compounds, so one that has been made can seem unstable, most of all where that element is among its competing phases.", "Plain r²SCAN's moments in the antiferromagnetic metals that we tested were about right where the measured ones are large, but 1 to 2 μB too high where those are about 2 μB or less. Plain r²SCAN also gives moments, small or large, to many metals that have no magnetic order."], "caution": "Some of these results are doubtful; see the notes after them.", "values": {"magnetic_order": "antiferromagnetic", "kind_of_order_is_decided_in_this_method": true, "net_moment_μB_per_formula_unit": 0.0, "site_moments_μB": {"Mn": [3.26, -3.26], "Fe": [1.96, -1.96], "Ge": [0.03, -0.03]}, "list_of_orders": [{"order": "the ground state's order (spins opposed in 1/4 of the Fe–Mn pairs at 2.55 Å, half of the Fe–Fe pairs at 4.16 Å and 3/4 of the Fe–Mn pairs at 4.88 Å)", "energy_meV_per_magnetic_atom": -137}, {"order": "spins opposed in 1/4 of the Fe–Mn pairs at 2.55 Å, half of the Fe–Fe pairs at 4.16 Å and 7/12 of the Fe–Mn pairs at 4.88 Å", "energy_meV_per_magnetic_atom": -107}, {"order": "spins opposed in half of the Fe–Mn pairs at 2.55 Å, 2/3 of the Fe–Fe pairs at 4.16 Å and half of the Fe–Mn pairs at 4.88 Å", "energy_meV_per_magnetic_atom": -98}, {"order": "parallel spins", "energy_meV_per_magnetic_atom": 0}]}, "structure": {"cell": {"a": 5.892}, "sites": [["Mn", "4a", 0, 0, 0], ["Fe", "4c", 0.25, 0.25, 0.25], ["Ru", "4d", 0.75, 0.75, 0.75], ["Ge", "4b", 0.5, 0.5, 0.5]], "relaxed_in": "r²SCAN", "starting_structure": "a calculated one from the Open Quantum Materials Database"}, "ground_state": {"method": "r²SCAN", "program": "dft", "energy_above_hull_meV_per_atom": 92}, "notes_on_the_results": {"notes": ["By their coarse meshes of k-points, the list's energies can be several meV off.", "Spins are opposed in 1/4 of the Fe–Mn pairs at 2.55 Å.", "This is the lowest state found from 16 collinear starts. The list's distances and energies, per Mn or Fe atom, are from rougher runs with fewer k-points, on the structure relaxed from parallel spins. With the two compared states relaxed and with the full k-points, this state lies 131 meV per Mn or Fe atom below parallel spins. The list leaves out further states, from −67 up.", "In its magnetic order, a distortion strains the crystal by up to 1.3% and shifts atoms by up to 0.04 Å, which is averaged out in the structure that is given."]}}